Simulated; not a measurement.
{"step": "C2H6* → C2H5* + H*", "face": "Rh(100)", "about": "Part of a network of reactions for the thermal atomic layer deposition of Rh on itself. The slab was cut from the crystal at rev-vdW-DF2's lattice (a = 3.811 Å), and is 7.6 Å thick, with its lowest 60% of atoms held. In rev-vdW-DF2 its surface energy is 14% above that of the lowest face that was tried, (111). In rev-vdW-DF2's tests of this slab with Cl, CO and an adatom, a finer k-mesh than the energies' moved an energy of adsorption by up to 0.01 eV (0.6%), a wider cell (where the site was the same) by 0.007 eV (0.4%), and more held layers by 0.02 eV (1.1%), where the percentages are of those energies' mean size.", "method": "Plane-wave PAW DFT in our DFT code. rev-vdW-DF2 made the structures and vibrations, from starts that learned potentials proposed, and r²SCAN+rVV10, optB88-vdW and RPBE are single points on those structures. optB88-vdW is close kin to rev-vdW-DF2, so their agreement shows little, and RPBE has no dispersion, so it binds large fragments too weakly. A star marks what is adsorbed. Each fragment is alone in its cell on a clean face, where a film that grows is crowded and rough. Energies are electronic, with no zero-point energy unless they say so. The slab is Rh80, with its lowest 48 atoms held, in a cell of 1.16 nm² by 25 Å, with a dipole correction. Its k-mesh is 2×2 shifted for structures and 3×3 for energies, which are extrapolated from a Gaussian smearing of 0.2 eV. Each energy had a search for lower electronic states. rev-vdW-DF2's also tested for a magnet, and the other methods have spin only where it found one. Wavenumbers are with the slab held still, so by the reduced mass the stretch of a bond to one of its atoms is too low, by up to about half where that atom is much the lighter. Reactants and products are each at their lowest found, and apart, from runs that aren't among those timed here. Free molecules and solids were relaxed in rev-vdW-DF2 too, in cells and meshes of their own, and each method has one cutoff for them and the slab. Atoms count as bonded within 1.22 times the sum of their covalent radii plus 0.1 Å, and hollows of different stacking aren't told apart.", "search": "The learned potential PET-MAD began 18 scans and 40 guesses with the bonds half made, and refined the lowest, which it also tried at 24 other places. Another learned potential climbed from 32 copies of the lowest tops. DFT tried 1 of the lowest paths, and a lower one may exist. Moves between sites and conformers are taken to be faster than the step. One calculator jumped between all these structures, which is the likely cause of any warning on its trajectory's energy.", "known_errors": ["Against 15 barriers of small molecules on Ru, Rh, Ir and NiAl, derived from measurements (three are those of functionals that match molecular beams, one of them RPBE), the mean absolute error was 0.41 eV (46% of the mean size) in rev-vdW-DF2, 0.50 (55%) in r²SCAN+rVV10, 0.35 (39%) in optB88-vdW and 0.16 (18%) in RPBE. On average rev-vdW-DF2 put the 7 from the gas 0.56 eV (77%) too low, the 5 splittings on the surface 0.29 eV (31%) too low and the 3 recombinations 0.28 eV (22%) too high. In rev-vdW-DF2, 29 differences between them of over 0.2 eV (0.87 on average) were 58% off, and 86% had the right sign. So rev-vdW-DF2 missed our pass mark (0.2 eV and 25%, with differences under 50% off and 85% right in sign). RPBE met it. Trends between faces are barely tested. No measured case had a halogen, a precursor or a large ligand, or was on Mo or a silicide.", "A random 162 steps were searched again on PET-MAD alone, about three times as hard and from another seed. In rev-vdW-DF2 its top was over 0.1 eV lower (about 14% of a typical barrier) in 24, and that much higher in 11. Only 10 of the lower ones were converged saddles that lead to the products, and those were at most 0.5 eV lower.", "As a test of the program alone, VASP made r²SCAN+rVV10 single points on the same structures for 1099 steps of smaller fragments without spin. Its barriers differed from our DFT code's by a mean 0.004 eV (0.6% of their mean size), and by at most 0.03."], "outcome": "The top is a saddle that was converged on DFT's forces, with a negative curvature along its mode. DFT relaxations from its two sides gave the structures before and after it. Those could stop at 0.05 eV/Å, so either may be a shelf and no true minimum.", "top_above_the_reactants_eV": {"rev-vdW-DF2": 0.43, "r²SCAN+rVV10": 0.39, "optB88-vdW": 0.53, "RPBE": 0.69, "range": "0.30 eV, 59% of their mean size (0.14 eV without RPBE)"}, "top_above_the_free_molecule_eV": {"rev-vdW-DF2": 0.13, "r²SCAN+rVV10": -0.04, "optB88-vdW": 0.16, "RPBE": 0.91, "range": "0.95 eV, 306% of their mean size (0.20 eV without RPBE)", "signs": "differ"}, "reaction_energy_eV": {"rev-vdW-DF2": -0.09, "r²SCAN+rVV10": -0.24, "optB88-vdW": 0.02, "RPBE": 0.29, "range": "0.53 eV, 331% of their mean size (0.26 eV without RPBE)", "signs": "differ, but only by RPBE's"}, "rates": {"about": "By transition-state theory, at kT/h over the highest in free energy of the top and the two sides, with no tunnelling, diffusion or count of equivalent paths. Where two fragments meet, a constant is per site, and is to be multiplied by both coverages. The adsorbate's atoms vibrate harmonically on a rigid slab, with imaginary modes and those under 50 cm⁻¹ raised to that, which understates the entropy of what is loosely bound.", "°C": [200, 300, 400], "forward": {"rev-vdW-DF2_zero_point_change_to_the_top_eV": -0.13, "rev-vdW-DF2_prefactor_over_the_top_at_300_°C_per_s": "4.8e+11", "log10_rate_constant_per_s": {"rev-vdW-DF2": [8.5, 9.1, 9.5], "r²SCAN+rVV10": [9.0, 9.5, 9.8], "optB88-vdW": [7.5, 8.3, 8.8], "RPBE": [5.7, 6.8, 7.5], "range": [3.3, 2.7, 2.3], "range_without_RPBE": [1.5, 1.2, 1.0]}}, "backward": {"rev-vdW-DF2_zero_point_change_to_the_top_eV": 0.03, "rev-vdW-DF2_prefactor_over_the_top_at_300_°C_per_s": "1.0e+13", "log10_rate_constant_per_s": {"rev-vdW-DF2": [7.1, 8.1, 8.9], "r²SCAN+rVV10": [6.0, 7.3, 8.2], "optB88-vdW": [7.3, 8.3, 9.0], "RPBE": [8.3, 9.2, 9.8], "range": [2.3, 1.9, 1.6], "range_without_RPBE": [1.3, 1.0, 0.8]}}, "from_the_gas": {"about": "Of an ideal gas that is trapped at every collision, and then either leaves or takes this step, on 15 sites a nm².", "collisions_per_site_and_s_at_10_Pa": [15000.0, 13000.0, 12000.0], "log10_chance_per_collision": {"rev-vdW-DF2": [-2.6, -2.5, -2.3], "r²SCAN+rVV10": [-0.9, -1.1, -1.2], "optB88-vdW": [-3.0, -2.8, -2.6], "RPBE": [-10.9, -9.3, -8.2], "range": [10.0, 8.2, 7.0], "range_without_RPBE": [2.1, 1.7, 1.4]}}}, "in_rev-vdW-DF2": {"apart": {"C2H6*": "no bond to the slab", "C2H5*": "C to 2 Rh; H to 1 Rh", "H*": "H to 2 Rh"}, "along_the_path": {"before": {"eV_against_the_top_on_the_structures_mesh": -0.44, "parting_C1–H3_Å": 1.12, "bonded": "no bond to the slab"}, "top": {"eV_against_the_top_on_the_structures_mesh": 0.0, "parting_C1–H3_Å": 1.54, "bonded": "C to 1 Rh; H to 2 Rh"}, "after": {"eV_against_the_top_on_the_structures_mesh": -0.5, "parting_C1–H3_Å": 2.66, "bonded": "C to 2 Rh; H to 1 Rh; H to 2 Rh"}}, "at_the_top": {"bonds_to_the_slab_Å": {"C1–Rh(s)": [2.23], "H3–Rh(s)": [1.69, 1.96]}, "own_bonds_Å": {"C1–H2": 1.1, "C1–H4": 1.1, "C1–C5": 1.51, "C5–H6": 1.11, "C5–H7": 1.1, "C5–H8": 1.1}, "bader_charge_e": -0.01, "bader_charges_e": {"C1": -0.12, "H2": 0.04, "H3": -0.01, "H4": 0.03, "C5": 0.03, "H6": -0.01, "H7": 0.02, "H8": 0.01}, "work_function_eV": {"clean": 5.37, "with_it": 4.9}, "d_band_centre_of_the_bonded_atoms_when_clean_eV": -1.69, "largest_move_of_a_slab_atom_Å": 0.12, "wavenumbers_cm-1": "789i 54 67 133 192 224 367 518 685 880 941 1019 1128 1190 1346 1387 1407 1414 1585 2834 2912 2935 2989 3000", "structure_Å": "C1 0.00 0.00 2.34; H2 -1.07 -0.27 2.33; H3 1.10 -0.12 1.27; H4 0.54 -0.80 2.86; C5 0.25 1.37 2.93; H6 -0.32 2.16 2.41; H7 -0.08 1.39 3.99; H8 1.32 1.65 2.90; Rh(s) -0.13 -0.10 0.12; Rh(s) 2.60 -0.10 0.01"}}, "notes": ["In RPBE the reactant lies above the free molecule at this structure, so that method's rates here mean little.", "No barrier was sought between the gas and its adsorbed state."], "run_times": ["a search for a fragment's poses with the learned potential PET-MAD (88 atoms): 186 s on 16 vCPUs (AMD EPYC).", "a search for a step's saddles with the learned potential PET-MAD (88 atoms): 745 s on 16 vCPUs (Intel Xeon).", "rev-vdW-DF2 search for a saddle and its ends in our DFT code, with the learned potential PET-MAD choosing the steps (88 atoms): 659 s on 16 vCPUs (Intel Xeon).", "rev-vdW-DF2 relaxation of a slab in our DFT code (80 atoms): 67 s on 16 vCPUs (Intel Xeon).", "rev-vdW-DF2 single point on a slab in our DFT code, with a search for lower electronic states, 3 runs (80 to 88 atoms): 36 to 1,626 s each on 16 vCPUs (AMD EPYC, Intel Xeon).", "r²SCAN+rVV10 single point on a slab in our DFT code, with a search for lower electronic states, 2 runs (80 to 88 atoms): 157 to 333 s each on 16 vCPUs (AMD EPYC, Intel Xeon).", "optB88-vdW single point on a slab in our DFT code, with a search for lower electronic states, 2 runs (80 to 88 atoms): 113 to 129 s each on 16 vCPUs (AMD EPYC, Intel Xeon).", "RPBE single point on a slab in our DFT code, with a search for lower electronic states, 2 runs (80 to 88 atoms): 91 to 153 s each on 16 vCPUs (Intel Xeon).", "searches for saddles and their ends with a learned potential, and not DFT (88 atoms): 14 s on one shared H100.", "rev-vdW-DF2 force constants of an adsorbate by finite differences in our DFT code, 2 runs (88 atoms): 1,023 to 2,288 s each on 16 vCPUs (Intel Xeon)."]}